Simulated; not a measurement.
{"formula": "SrCo3O(PO4)3", "space_group": "P2_1/m", "property": "band gap and magnetic moments under pressure", "method": {"name": "r²SCAN+U (U = 2.3 eV on Co), from cells of slightly less and more volume with the shape and atoms relaxed, at 0 K", "program": "dft", "known_error": "In our tests of r²SCAN on nine mostly stiff crystals without moments, the gap's dE/d ln V was on average 1.0 eV from the measured one and its dE/dP 7 meV per GPa, though a soft crystal's error per GPa can be many times that, and those tests say nothing of a magnet's slopes."}, "notes": ["The remaining notes are on the crystal's structure and ground state.", "In our tests on oxides, the gap in r²SCAN with a U missed measured ones by 0.5 eV on average, and was about as often too wide as too narrow.", "r²SCAN+U can choose the wrong magnetic order, or give one to a crystal that really has none."], "caution": "Some of these results are doubtful; see the notes after them.", "structure": {"cell": {"a": 7.339, "b": 6.358, "c": 10.309, "beta": 99.38}, "sites": [["Sr", "2e", 0.3172, 0.25, 0.7956], ["Co", "2a", 0, 0, 0], ["Co", "2e", 0.3448, 0.25, 0.1977], ["Co", "2e", 0.7895, 0.25, 0.439], ["P", "2e", 0.2174, 0.25, 0.4775], ["P", "2e", 0.6854, 0.25, 0.1096], ["P", "2e", 0.7481, 0.25, 0.7611], ["O", "2e", 0.0226, 0.25, 0.3929], ["O", "2e", 0.116, 0.25, 0.0852], ["O", "2e", 0.3585, 0.25, 0.3842], ["O", "2e", 0.4862, 0.25, 0.0378], ["O", "2e", 0.6555, 0.25, 0.2546], ["O", "2e", 0.7869, 0.25, 0.6196], ["O", "2e", 0.9358, 0.25, 0.8539], ["O", "4f", 0.2088, 0.5514, 0.9182], ["O", "4f", 0.2447, 0.0601, 0.5713], ["O", "4f", 0.3693, 0.5609, 0.2099]], "relaxed_in": "r²SCAN+U (U = 2.3 eV on Co)", "starting_structure": "a guess, made by putting other elements into a known structure and scaling its cell"}, "values": {"gap_slope_with_pressure_meV_per_GPa": null, "gap_slope_with_log_volume_eV": null, "least_direct_gap_slope_with_log_volume_eV": -5.02, "log_moment_slope_with_log_volume": 0.18, "hydrostatic_bulk_modulus_GPa": 87.9}, "ground_state": {"method": "r²SCAN+U", "program": "dft", "energy_above_hull_meV_per_atom": 49, "band_gap_eV": 1.0, "magnetic_order": "antiferromagnetic", "kind_of_order_is_decided_in_this_method": false}, "notes_on_the_results": {"notes": ["With 2% less and more volume (steps of 0.02 in ln V), and the shape and atoms relaxed, in the same magnetic order, the pressure changes by +1.86 and −1.65 GPa, which is a bulk modulus of 87.9 GPa. Each 1% of volume changes a by 0.66%, b by 0.15% and c by 0.15%, and the angles too.", "The r²SCAN+U gap changes by +90 meV when squeezed and by −101 meV when stretched. Those make no single slope, as the top of the valence bands moves to another k-point when stretched. The squeezed side alone gives a dE/d ln V of −4.51 eV and the stretched side −5.04, and neither counts as a result.", "The least direct gap changes by +100 meV when squeezed and by −101 meV when stretched, so its dE/d ln V is −5.02 eV and its dE/dP is 57.1 meV per GPa.", "The integral of the spin density's size, which is 0.50 μB per atom, changes by −0.35% when squeezed and by +0.35% when stretched, so d ln m/d ln V is 0.18.", "The remaining notes are on the crystal's structure and ground state.", "In its magnetic order, a distortion shifts atoms by up to 0.02 Å, which is averaged out in the structure that is given."]}, "run_times": {"this_property": ["r²SCAN+U relaxation in a fixed cell, 9 runs (80 atoms, 48 k-points, spin-polarised): from 2.8 min (3 steps) to 26 min (9 steps) on 16 vCPUs, summing to 2.5 h.", "r²SCAN+U single point with band energies, 3 runs (80 atoms, 48 k-points, spin-polarised): from 6.0 min (bands at 29 k-points) to 8.9 min (bands at 30 k-points) on 16 vCPUs (Intel Xeon), summing to 22 min.", "Together these used 47 vCPU-hours."]}}